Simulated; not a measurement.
{"formula": "HgSe", "space_group": "F-43m", "property": "the optical frequencies, with the atoms that move in each", "method": {"name": "lattice dynamics at Γ, starting from the crystal as relaxed in LDA", "program": "our DFT code", "run_in": "LDA", "as_run": ["Our DFT code calculated the vibrations at Γ by perturbation theory in LDA, for the relaxed crystal."], "in_general": "The harmonic frequencies at the zone centre of the primitive cell are calculated in the ground state's own method and magnetic order, for a metal or an insulator. They leave out the longitudinal shift, anharmonicity and the rest of the zone, so they can't show that a crystal is stable. Against 15 or more crystals' measurements, r²SCAN's and HSE06's highest frequency was typically 2 or 3% off, more if soft. Our DFT code gives the force constants, or VASP the forces on displaced atoms, from which our own scripts take them. The scripts impose the crystal's symmetry and the acoustic sum rule, and find the modes."}, "notes": ["Our DFT code calculated the vibrations at Γ by perturbation theory in LDA, for the relaxed crystal."], "values": {"lowest_optical_vibration_at_Γ_in_cm⁻¹": 132, "highest_vibration_at_Γ_without_the_longitudinal_shift_in_cm⁻¹": 132}, "structure": {"cell": {"a": 6.063}, "sites": [["Hg", "4a", 0, 0, 0], ["Se", "4c", 0.25, 0.25, 0.25]], "relaxed_in": "LDA", "starting_structure": "a measured one from the Crystallography Open Database"}, "notes_on_the_results": {"notes": ["Optical vibrations at Γ in cm⁻¹: 132 (×3). Its kinetic energy is 72% Se and 28% Hg.", "Each element's frequency in cm⁻¹, if one of its atoms moved in every primitive cell, all in step, with the other atoms held, as a root mean square over sites and directions: Hg 70 and Se 112. The root mean square of all the frequencies at Γ, with the three acoustic ones as zero, is 93 cm⁻¹."]}, "run_times": {"this_calculation": ["Our DFT code, LDA DFPT Γ-point phonons with their ground state (2 atoms, 15×15×15 k-mesh): 25 s on 4 vCPUs (Intel Xeon)."]}}